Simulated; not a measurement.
{"series": "Single H atoms in oxygen vacancies in amorphous In–Ga–Zn oxide (In:Ga:Zn = 4:2:3)", "what_changes": "the site, named by the metals about the O that was taken out", "about": "These values are gathered from the members' own records, and the series may have further members that aren't given here. A pair of members is compared in the methods that have both. The methods disagree on it if two put it in opposite orders, each by more than any stated margin, and it's otherwise too close to tell if one is within that margin. Signs are counted likewise. A percentage is null where the mean size is within the margin. Agreement between methods doesn't show that they're right.", "quantities": [{"quantity": "the level (+1/−1) from the conduction edge, in eV", "methods_and_checks": ["Plane-wave PAW DFT, in periodic amorphous cells of about 72 metal atoms that a learned potential quenched and r²SCAN relaxed. r²SCAN found the structures, and the hybrids are single points there. DD-PBE0 has 1/ε∞ of exact exchange, and HISS is a double range-separated hybrid. \"HSE06, relaxed\" is no single point, but has each structure converged again in HSE06. At each charge DFT relaxed starting structures about the site, and for a full shell that stayed there a learned potential proposed more. The lowest form at the site was taken, which needn't be the lowest in the cell. Where hops were searched, it then settled, step by step, into any lower minimum that it reaches with its electrons kept, either over less than 0.2 eV or, if that minimum is no hop away, by a way no higher than its lowest hop. Values are for the settled form unless they say otherwise. Only forms with the H on metal were searched, and a hydroxyl beside trapped electrons may lie lower. Further electrons count as the defect's if a metal within 4.2 Å of the H has a good share of them, so their trap may be a new bond beside it. Some starts at −1 moved metals or an O by 1 to 3 Å to make room for one, and how fast such a form arises is unknown. The learned potential followed up only the first round of those starts, and only where that gave a new or lower form. A formation energy has the Fermi level at the conduction edge, counts O from ½O₂ and H from ½H₂ at rest, and has Kumagai and Oba's correction for a charge's images. A level (q/q′) is the Fermi level at which those charges tie. Levels are counted from the same method's conduction edge in the perfect cell, with its atoms at rest, so a negative one is in the gap and a positive one in the band. A site that has no such form, as one that traps nothing, has no value. From each method's conduction edge, 29 levels lay on average 0.57 eV higher in r²SCAN than in the RPA with G₀W₀'s edge, and 0.40 higher in HSE06 (19 and 14% of G₀W₀'s gap). DD-PBE0's and HISS's differed from the RPA's by 2 and 5% of it (root mean squares), though their gaps are 17% wider. In a larger sample r²SCAN's offset from the RPA was about 60% greater in Ga₂O₃ than in In-rich films, and HSE06's 35% (from seven and eight levels), so both probably understate a fall in levels with Ga. Shallow forms may ionise in a larger cell, and are commonest in films with little Ga. We found no measured thermodynamic level or formation energy of this defect in an amorphous film, so those and their trends with composition are unchecked. In crystalline ZnO, r²SCAN makes H on an O site a shallow donor, as is observed. Five of hydrogen's harmonic wavenumbers in crystalline ZnO and In₂O₃ were 5.3% from measured ones in r²SCAN (root mean square, with the stretches' anharmonicity taken out), which just misses our bar of 5%. This defect's two were 8% low and 5% high. HSE06's gap of amorphous InGaZnO₄ is 21% under measured ones, and DD-PBE0's and HISS's are 8 to 9% over."], "members": [{"member": "cell 1, site 120 (InGaZn)", "r²SCAN": 0.8, "HSE06": 0.6, "DD-PBE0": 0.24, "HISS": 0.27, "HSE06, relaxed": 0.57}, {"member": "cell 1, site 121 (In2Ga2)", "r²SCAN": 1.01, "HSE06": 0.87, "DD-PBE0": 0.53, "HISS": 0.67, "HSE06, relaxed": 0.84}, {"member": "cell 1, site 167 (In2Ga)", "note": "Its trapped form is shallow in r²SCAN.", "r²SCAN": 0.99, "HSE06": 0.81, "DD-PBE0": 0.46, "HISS": 0.58, "HSE06, relaxed": 0.77}, {"member": "cell 2, site 107 (InGaZn2)", "r²SCAN": 0.82, "HSE06": 0.6, "DD-PBE0": 0.24, "HISS": 0.29, "HSE06, relaxed": 0.56}, {"member": "cell 2, site 113 (In3)", "note": "Its trapped form is shallow in r²SCAN.", "r²SCAN": 0.73, "HSE06": 0.51, "DD-PBE0": 0.15, "HISS": 0.17, "HSE06, relaxed": 0.48}, {"member": "cell 2, site 73 (In2Zn2)", "r²SCAN": 0.66, "HSE06": 0.48, "DD-PBE0": 0.12, "HISS": 0.17, "HSE06, relaxed": 0.44}, {"member": "cell 3, site 123 (In2Zn2)", "note": "Its trapped form is shallow in r²SCAN.", "r²SCAN": 0.66, "HSE06": 0.47, "DD-PBE0": 0.11, "HISS": 0.21, "HSE06, relaxed": 0.43}, {"member": "cell 3, site 149 (InGaZn2)", "note": "Its defect led to a lower form of the cell.", "r²SCAN": 0.64, "HSE06": 0.4, "DD-PBE0": 0.04, "HISS": 0.06, "HSE06, relaxed": 0.37}, {"member": "cell 3, site 76 (In3)", "note": "Its defect led to a lower form of the cell. Its trapped form is shallow in r²SCAN.", "r²SCAN": 0.75, "HSE06": 0.46, "DD-PBE0": 0.08, "HISS": 0.01, "HSE06, relaxed": 0.41}, {"member": "cell 4, site 127 (In3Zn)", "note": "Its trapped form is shallow in r²SCAN.", "r²SCAN": 1.06, "HSE06": 0.9, "DD-PBE0": 0.55, "HISS": 0.65, "HSE06, relaxed": 0.87}, {"member": "cell 4, site 132 (In3Zn)", "note": "Its trapped form is shallow in r²SCAN.", "r²SCAN": 1.32, "HSE06": 1.14, "DD-PBE0": 0.79, "HISS": 0.91, "HSE06, relaxed": 1.09}, {"member": "cell 4, site 80 (In3Zn)", "r²SCAN": 0.72, "HSE06": 0.53, "DD-PBE0": 0.16, "HISS": 0.22, "HSE06, relaxed": 0.49}, {"member": "cell 5, site 151 (In2Zn)", "r²SCAN": 0.92, "HSE06": 0.68, "DD-PBE0": 0.32, "HISS": 0.34, "HSE06, relaxed": 0.65}, {"member": "cell 5, site 72 (In3)", "note": "Its trapped form is shallow in r²SCAN.", "r²SCAN": 0.99, "HSE06": 0.78, "DD-PBE0": 0.43, "HISS": 0.51, "HSE06, relaxed": 0.75}, {"member": "cell 5, site 96 (In2Ga)", "r²SCAN": 1.3, "HSE06": 1.22, "DD-PBE0": 0.87, "HISS": 1.04, "HSE06, relaxed": 1.19}, {"member": "cell 6, site 136 (InGaZn)", "note": "Its trapped form is shallow in r²SCAN.", "r²SCAN": 0.8, "HSE06": 0.59, "DD-PBE0": 0.22, "HISS": 0.28, "HSE06, relaxed": 0.54}, {"member": "cell 6, site 152 (InGaZn2)", "r²SCAN": 0.89, "HSE06": 0.71, "DD-PBE0": 0.35, "HISS": 0.45, "HSE06, relaxed": 0.67}, {"member": "cell 6, site 86 (InGaZn)", "note": "Its trapped form is shallow in r²SCAN.", "r²SCAN": 1.07, "HSE06": 0.96, "DD-PBE0": 0.62, "HISS": 0.78, "HSE06, relaxed": 0.89}], "agreement": {"margin": 0.05, "all methods": {"on_each_member's_sign": {"agree": 16, "disagree": 0, "too_close_to_tell": 2}, "on_each_pair's_order": {"agree": 124, "disagree": 2, "too_close_to_tell": 27}}, "HSE06 against r²SCAN": {"on_each_member's_sign": {"agree": 18, "disagree": 0}, "on_each_pair's_order": {"agree": 130, "disagree": 0, "too_close_to_tell": 23}, "mean_difference": -0.19, "mean_absolute_difference_as_percent_of_the_mean_size": 21.2, "mean_absolute_difference_in_changes_between_members_as_percent_of_their_mean_size": 23.1}, "DD-PBE0 against r²SCAN": {"on_each_member's_sign": {"agree": 17, "disagree": 0, "too_close_to_tell": 1}, "on_each_pair's_order": {"agree": 128, "disagree": 0, "too_close_to_tell": 25}, "mean_difference": -0.547, "mean_absolute_difference_as_percent_of_the_mean_size": 61.1, "mean_absolute_difference_in_changes_between_members_as_percent_of_their_mean_size": 26.9}, "HISS against r²SCAN": {"on_each_member's_sign": {"agree": 17, "disagree": 0, "too_close_to_tell": 1}, "on_each_pair's_order": {"agree": 126, "disagree": 2, "too_close_to_tell": 25}, "mean_difference": -0.473, "mean_absolute_difference_as_percent_of_the_mean_size": 52.8, "mean_absolute_difference_in_changes_between_members_as_percent_of_their_mean_size": 55.2}, "HSE06, relaxed against r²SCAN": {"on_each_member's_sign": {"agree": 18, "disagree": 0}, "on_each_pair's_order": {"agree": 127, "disagree": 0, "too_close_to_tell": 26}, "mean_difference": -0.229, "mean_absolute_difference_as_percent_of_the_mean_size": 25.5, "mean_absolute_difference_in_changes_between_members_as_percent_of_their_mean_size": 22.4}}}, {"quantity": "the level (+1/−1) from the conduction edge once each charge has made the most downhill of its lowest few hops, if any, in eV", "methods_and_checks": ["Plane-wave PAW DFT, in periodic amorphous cells of about 72 metal atoms that a learned potential quenched and r²SCAN relaxed. r²SCAN found the structures, and the hybrids are single points there. DD-PBE0 has 1/ε∞ of exact exchange, and HISS is a double range-separated hybrid. \"HSE06, relaxed\" is no single point, but has each structure converged again in HSE06. At each charge DFT relaxed starting structures about the site, and for a full shell that stayed there a learned potential proposed more. The lowest form at the site was taken, which needn't be the lowest in the cell. Where hops were searched, it then settled, step by step, into any lower minimum that it reaches with its electrons kept, either over less than 0.2 eV or, if that minimum is no hop away, by a way no higher than its lowest hop. Values are for the settled form unless they say otherwise. Only forms with the H on metal were searched, and a hydroxyl beside trapped electrons may lie lower. Further electrons count as the defect's if a metal within 4.2 Å of the H has a good share of them, so their trap may be a new bond beside it. Some starts at −1 moved metals or an O by 1 to 3 Å to make room for one, and how fast such a form arises is unknown. The learned potential followed up only the first round of those starts, and only where that gave a new or lower form. A formation energy has the Fermi level at the conduction edge, counts O from ½O₂ and H from ½H₂ at rest, and has Kumagai and Oba's correction for a charge's images. A level (q/q′) is the Fermi level at which those charges tie. Levels are counted from the same method's conduction edge in the perfect cell, with its atoms at rest, so a negative one is in the gap and a positive one in the band. A site that has no such form, as one that traps nothing, has no value. From each method's conduction edge, 29 levels lay on average 0.57 eV higher in r²SCAN than in the RPA with G₀W₀'s edge, and 0.40 higher in HSE06 (19 and 14% of G₀W₀'s gap). DD-PBE0's and HISS's differed from the RPA's by 2 and 5% of it (root mean squares), though their gaps are 17% wider. In a larger sample r²SCAN's offset from the RPA was about 60% greater in Ga₂O₃ than in In-rich films, and HSE06's 35% (from seven and eight levels), so both probably understate a fall in levels with Ga. Shallow forms may ionise in a larger cell, and are commonest in films with little Ga. We found no measured thermodynamic level or formation energy of this defect in an amorphous film, so those and their trends with composition are unchecked. In crystalline ZnO, r²SCAN makes H on an O site a shallow donor, as is observed. Five of hydrogen's harmonic wavenumbers in crystalline ZnO and In₂O₃ were 5.3% from measured ones in r²SCAN (root mean square, with the stretches' anharmonicity taken out), which just misses our bar of 5%. This defect's two were 8% low and 5% high. HSE06's gap of amorphous InGaZnO₄ is 21% under measured ones, and DD-PBE0's and HISS's are 8 to 9% over."], "members": [{"member": "cell 1, site 120 (InGaZn)", "r²SCAN": 0.95, "HSE06": 0.77, "DD-PBE0": 0.39, "HISS": 0.33, "HSE06, relaxed": 0.73}, {"member": "cell 1, site 121 (In2Ga2)", "r²SCAN": 1.24, "HSE06": 1.05, "DD-PBE0": 0.7, "HISS": 0.8, "HSE06, relaxed": 1.02}, {"member": "cell 1, site 167 (In2Ga)", "note": "Its trapped form is shallow in r²SCAN.", "r²SCAN": 1.22, "HSE06": 1.13, "DD-PBE0": 0.78, "HISS": 0.94, "HSE06, relaxed": 1.1}, {"member": "cell 2, site 107 (InGaZn2)", "r²SCAN": 0.97, "HSE06": 0.74, "DD-PBE0": 0.37, "HISS": 0.35, "HSE06, relaxed": 0.7}, {"member": "cell 2, site 113 (In3)", "note": "Its trapped form is shallow in r²SCAN.", "r²SCAN": 1.1, "HSE06": 0.91, "DD-PBE0": 0.54, "HISS": 0.51, "HSE06, relaxed": 0.88}, {"member": "cell 2, site 73 (In2Zn2)", "r²SCAN": 0.9, "HSE06": 0.75, "DD-PBE0": 0.39, "HISS": 0.4, "HSE06, relaxed": 0.71}, {"member": "cell 3, site 123 (In2Zn2)", "note": "Its trapped form is shallow in r²SCAN.", "r²SCAN": 0.76, "HSE06": 0.58, "DD-PBE0": 0.22, "HISS": 0.25, "HSE06, relaxed": 0.54}, {"member": "cell 3, site 149 (InGaZn2)", "note": "Its defect led to a lower form of the cell.", "r²SCAN": 0.64, "HSE06": 0.4, "DD-PBE0": 0.04, "HISS": 0.06, "HSE06, relaxed": 0.37}, {"member": "cell 3, site 76 (In3)", "note": "Its defect led to a lower form of the cell. Its trapped form is shallow in r²SCAN.", "r²SCAN": 0.75, "HSE06": 0.46, "DD-PBE0": 0.08, "HISS": 0.01, "HSE06, relaxed": 0.41}, {"member": "cell 4, site 127 (In3Zn)", "note": "Its trapped form is shallow in r²SCAN.", "r²SCAN": 1.06, "HSE06": 0.9, "DD-PBE0": 0.55, "HISS": 0.65, "HSE06, relaxed": 0.87}, {"member": "cell 4, site 132 (In3Zn)", "note": "Its trapped form is shallow in r²SCAN.", "r²SCAN": 1.4, "HSE06": 1.25, "DD-PBE0": 0.88, "HISS": 0.89, "HSE06, relaxed": 1.2}, {"member": "cell 4, site 80 (In3Zn)", "r²SCAN": 0.72, "HSE06": 0.53, "DD-PBE0": 0.16, "HISS": 0.22, "HSE06, relaxed": 0.49}, {"member": "cell 5, site 151 (In2Zn)", "r²SCAN": 1.06, "HSE06": 0.84, "DD-PBE0": 0.47, "HISS": 0.44, "HSE06, relaxed": 0.81}, {"member": "cell 5, site 72 (In3)", "note": "Its trapped form is shallow in r²SCAN.", "r²SCAN": 1.08, "HSE06": 0.89, "DD-PBE0": 0.52, "HISS": 0.5, "HSE06, relaxed": 0.88}, {"member": "cell 5, site 96 (In2Ga)", "r²SCAN": 1.3, "HSE06": 1.22, "DD-PBE0": 0.87, "HISS": 1.04, "HSE06, relaxed": 1.19}, {"member": "cell 6, site 136 (InGaZn)", "note": "Its trapped form is shallow in r²SCAN.", "r²SCAN": 0.96, "HSE06": 0.76, "DD-PBE0": 0.39, "HISS": 0.37, "HSE06, relaxed": 0.7}, {"member": "cell 6, site 152 (InGaZn2)", "r²SCAN": 0.89, "HSE06": 0.71, "DD-PBE0": 0.35, "HISS": 0.45, "HSE06, relaxed": 0.67}, {"member": "cell 6, site 86 (InGaZn)", "note": "Its trapped form is shallow in r²SCAN.", "r²SCAN": 1.07, "HSE06": 0.96, "DD-PBE0": 0.62, "HISS": 0.78, "HSE06, relaxed": 0.89}], "agreement": {"margin": 0.05, "all methods": {"on_each_member's_sign": {"agree": 16, "disagree": 0, "too_close_to_tell": 2}, "on_each_pair's_order": {"agree": 122, "disagree": 4, "too_close_to_tell": 27}}, "HSE06 against r²SCAN": {"on_each_member's_sign": {"agree": 18, "disagree": 0}, "on_each_pair's_order": {"agree": 129, "disagree": 0, "too_close_to_tell": 24}, "mean_difference": -0.179, "mean_absolute_difference_as_percent_of_the_mean_size": 17.8, "mean_absolute_difference_in_changes_between_members_as_percent_of_their_mean_size": 23.9}, "DD-PBE0 against r²SCAN": {"on_each_member's_sign": {"agree": 17, "disagree": 0, "too_close_to_tell": 1}, "on_each_pair's_order": {"agree": 127, "disagree": 0, "too_close_to_tell": 26}, "mean_difference": -0.542, "mean_absolute_difference_as_percent_of_the_mean_size": 54.0, "mean_absolute_difference_in_changes_between_members_as_percent_of_their_mean_size": 27.7}, "HISS against r²SCAN": {"on_each_member's_sign": {"agree": 17, "disagree": 0, "too_close_to_tell": 1}, "on_each_pair's_order": {"agree": 122, "disagree": 4, "too_close_to_tell": 27}, "mean_difference": -0.504, "mean_absolute_difference_as_percent_of_the_mean_size": 50.2, "mean_absolute_difference_in_changes_between_members_as_percent_of_their_mean_size": 61.6}, "HSE06, relaxed against r²SCAN": {"on_each_member's_sign": {"agree": 18, "disagree": 0}, "on_each_pair's_order": {"agree": 128, "disagree": 0, "too_close_to_tell": 25}, "mean_difference": -0.217, "mean_absolute_difference_as_percent_of_the_mean_size": 21.6, "mean_absolute_difference_in_changes_between_members_as_percent_of_their_mean_size": 24.1}}}, {"quantity": "the formation energy at charge +1, in eV", "methods_and_checks": ["Plane-wave PAW DFT, in periodic amorphous cells of about 72 metal atoms that a learned potential quenched and r²SCAN relaxed. r²SCAN found the structures, and the hybrids are single points there. DD-PBE0 has 1/ε∞ of exact exchange, and HISS is a double range-separated hybrid. \"HSE06, relaxed\" is no single point, but has each structure converged again in HSE06. At each charge DFT relaxed starting structures about the site, and for a full shell that stayed there a learned potential proposed more. The lowest form at the site was taken, which needn't be the lowest in the cell. Where hops were searched, it then settled, step by step, into any lower minimum that it reaches with its electrons kept, either over less than 0.2 eV or, if that minimum is no hop away, by a way no higher than its lowest hop. Values are for the settled form unless they say otherwise. Only forms with the H on metal were searched, and a hydroxyl beside trapped electrons may lie lower. Further electrons count as the defect's if a metal within 4.2 Å of the H has a good share of them, so their trap may be a new bond beside it. Some starts at −1 moved metals or an O by 1 to 3 Å to make room for one, and how fast such a form arises is unknown. The learned potential followed up only the first round of those starts, and only where that gave a new or lower form. A formation energy has the Fermi level at the conduction edge, counts O from ½O₂ and H from ½H₂ at rest, and has Kumagai and Oba's correction for a charge's images. A level (q/q′) is the Fermi level at which those charges tie. Levels are counted from the same method's conduction edge in the perfect cell, with its atoms at rest, so a negative one is in the gap and a positive one in the band. A site that has no such form, as one that traps nothing, has no value. From each method's conduction edge, 29 levels lay on average 0.57 eV higher in r²SCAN than in the RPA with G₀W₀'s edge, and 0.40 higher in HSE06 (19 and 14% of G₀W₀'s gap). DD-PBE0's and HISS's differed from the RPA's by 2 and 5% of it (root mean squares), though their gaps are 17% wider. In a larger sample r²SCAN's offset from the RPA was about 60% greater in Ga₂O₃ than in In-rich films, and HSE06's 35% (from seven and eight levels), so both probably understate a fall in levels with Ga. Shallow forms may ionise in a larger cell, and are commonest in films with little Ga. We found no measured thermodynamic level or formation energy of this defect in an amorphous film, so those and their trends with composition are unchecked. In crystalline ZnO, r²SCAN makes H on an O site a shallow donor, as is observed. Five of hydrogen's harmonic wavenumbers in crystalline ZnO and In₂O₃ were 5.3% from measured ones in r²SCAN (root mean square, with the stretches' anharmonicity taken out), which just misses our bar of 5%. This defect's two were 8% low and 5% high. HSE06's gap of amorphous InGaZnO₄ is 21% under measured ones, and DD-PBE0's and HISS's are 8 to 9% over."], "members": [{"member": "cell 1, site 120 (InGaZn)", "r²SCAN": 3.14, "HSE06": 3.2, "DD-PBE0": 3.58, "HISS": 3.78, "HSE06, relaxed": 3.22}, {"member": "cell 1, site 121 (In2Ga2)", "r²SCAN": 3.19, "HSE06": 3.18, "DD-PBE0": 3.56, "HISS": 3.75, "HSE06, relaxed": 3.21}, {"member": "cell 1, site 167 (In2Ga)", "r²SCAN": 3.37, "HSE06": 3.35, "DD-PBE0": 3.72, "HISS": 3.88, "HSE06, relaxed": 3.38}, {"member": "cell 2, site 107 (InGaZn2)", "r²SCAN": 3.45, "HSE06": 3.59, "DD-PBE0": 3.97, "HISS": 4.24, "HSE06, relaxed": 3.63}, {"member": "cell 2, site 113 (In3)", "r²SCAN": 2.99, "HSE06": 3.0, "DD-PBE0": 3.38, "HISS": 3.63, "HSE06, relaxed": 3.03}, {"member": "cell 2, site 73 (In2Zn2)", "r²SCAN": 3.2, "HSE06": 3.21, "DD-PBE0": 3.6, "HISS": 3.86, "HSE06, relaxed": 3.23}, {"member": "cell 3, site 123 (In2Zn2)", "r²SCAN": 2.88, "HSE06": 2.94, "DD-PBE0": 3.33, "HISS": 3.61, "HSE06, relaxed": 2.97}, {"member": "cell 3, site 149 (InGaZn2)", "note": "Its defect led to a lower form of the cell.", "r²SCAN": 3.16, "HSE06": 3.23, "DD-PBE0": 3.62, "HISS": 3.85, "HSE06, relaxed": 3.29}, {"member": "cell 3, site 76 (In3)", "note": "Its defect led to a lower form of the cell.", "r²SCAN": 2.88, "HSE06": 2.82, "DD-PBE0": 3.19, "HISS": 3.37, "HSE06, relaxed": 2.86}, {"member": "cell 4, site 127 (In3Zn)", "r²SCAN": 3.03, "HSE06": 3.01, "DD-PBE0": 3.4, "HISS": 3.6, "HSE06, relaxed": 3.04}, {"member": "cell 4, site 132 (In3Zn)", "r²SCAN": 2.68, "HSE06": 2.64, "DD-PBE0": 3.02, "HISS": 3.18, "HSE06, relaxed": 2.67}, {"member": "cell 4, site 80 (In3Zn)", "r²SCAN": 2.72, "HSE06": 2.67, "DD-PBE0": 3.05, "HISS": 3.19, "HSE06, relaxed": 2.7}, {"member": "cell 5, site 151 (In2Zn)", "r²SCAN": 2.58, "HSE06": 2.61, "DD-PBE0": 3.0, "HISS": 3.25, "HSE06, relaxed": 2.64}, {"member": "cell 5, site 72 (In3)", "r²SCAN": 2.58, "HSE06": 2.55, "DD-PBE0": 2.92, "HISS": 3.04, "HSE06, relaxed": 2.57}, {"member": "cell 5, site 96 (In2Ga)", "r²SCAN": 3.06, "HSE06": 3.09, "DD-PBE0": 3.48, "HISS": 3.75, "HSE06, relaxed": 3.12}, {"member": "cell 6, site 136 (InGaZn)", "r²SCAN": 3.32, "HSE06": 3.42, "DD-PBE0": 3.82, "HISS": 4.09, "HSE06, relaxed": 3.46}, {"member": "cell 6, site 152 (InGaZn2)", "r²SCAN": 3.0, "HSE06": 3.04, "DD-PBE0": 3.41, "HISS": 3.56, "HSE06, relaxed": 3.08}, {"member": "cell 6, site 86 (InGaZn)", "r²SCAN": 2.82, "HSE06": 2.88, "DD-PBE0": 3.25, "HISS": 3.4, "HSE06, relaxed": 2.94}], "agreement": {"margin": 0.05, "all methods": {"on_each_member's_sign": {"agree": 18, "disagree": 0}, "on_each_pair's_order": {"agree": 127, "disagree": 3, "too_close_to_tell": 23}}, "HSE06 against r²SCAN": {"on_each_member's_sign": {"agree": 18, "disagree": 0}, "on_each_pair's_order": {"agree": 136, "disagree": 1, "too_close_to_tell": 16}, "mean_difference": 0.0211, "mean_absolute_difference_as_percent_of_the_mean_size": 1.6, "mean_absolute_difference_in_changes_between_members_as_percent_of_their_mean_size": 20.6}, "DD-PBE0 against r²SCAN": {"on_each_member's_sign": {"agree": 18, "disagree": 0}, "on_each_pair's_order": {"agree": 135, "disagree": 1, "too_close_to_tell": 17}, "mean_difference": 0.403, "mean_absolute_difference_as_percent_of_the_mean_size": 13.4, "mean_absolute_difference_in_changes_between_members_as_percent_of_their_mean_size": 22.2}, "HISS against r²SCAN": {"on_each_member's_sign": {"agree": 18, "disagree": 0}, "on_each_pair's_order": {"agree": 130, "disagree": 2, "too_close_to_tell": 21}, "mean_difference": 0.61, "mean_absolute_difference_as_percent_of_the_mean_size": 20.3, "mean_absolute_difference_in_changes_between_members_as_percent_of_their_mean_size": 39.3}, "HSE06, relaxed against r²SCAN": {"on_each_member's_sign": {"agree": 18, "disagree": 0}, "on_each_pair's_order": {"agree": 135, "disagree": 1, "too_close_to_tell": 17}, "mean_difference": 0.055, "mean_absolute_difference_as_percent_of_the_mean_size": 2.1, "mean_absolute_difference_in_changes_between_members_as_percent_of_their_mean_size": 22.7}}}, {"quantity": "the formation energy at charge −1, in eV", "methods_and_checks": ["Plane-wave PAW DFT, in periodic amorphous cells of about 72 metal atoms that a learned potential quenched and r²SCAN relaxed. r²SCAN found the structures, and the hybrids are single points there. DD-PBE0 has 1/ε∞ of exact exchange, and HISS is a double range-separated hybrid. \"HSE06, relaxed\" is no single point, but has each structure converged again in HSE06. At each charge DFT relaxed starting structures about the site, and for a full shell that stayed there a learned potential proposed more. The lowest form at the site was taken, which needn't be the lowest in the cell. Where hops were searched, it then settled, step by step, into any lower minimum that it reaches with its electrons kept, either over less than 0.2 eV or, if that minimum is no hop away, by a way no higher than its lowest hop. Values are for the settled form unless they say otherwise. Only forms with the H on metal were searched, and a hydroxyl beside trapped electrons may lie lower. Further electrons count as the defect's if a metal within 4.2 Å of the H has a good share of them, so their trap may be a new bond beside it. Some starts at −1 moved metals or an O by 1 to 3 Å to make room for one, and how fast such a form arises is unknown. The learned potential followed up only the first round of those starts, and only where that gave a new or lower form. A formation energy has the Fermi level at the conduction edge, counts O from ½O₂ and H from ½H₂ at rest, and has Kumagai and Oba's correction for a charge's images. A level (q/q′) is the Fermi level at which those charges tie. Levels are counted from the same method's conduction edge in the perfect cell, with its atoms at rest, so a negative one is in the gap and a positive one in the band. A site that has no such form, as one that traps nothing, has no value. From each method's conduction edge, 29 levels lay on average 0.57 eV higher in r²SCAN than in the RPA with G₀W₀'s edge, and 0.40 higher in HSE06 (19 and 14% of G₀W₀'s gap). DD-PBE0's and HISS's differed from the RPA's by 2 and 5% of it (root mean squares), though their gaps are 17% wider. In a larger sample r²SCAN's offset from the RPA was about 60% greater in Ga₂O₃ than in In-rich films, and HSE06's 35% (from seven and eight levels), so both probably understate a fall in levels with Ga. Shallow forms may ionise in a larger cell, and are commonest in films with little Ga. We found no measured thermodynamic level or formation energy of this defect in an amorphous film, so those and their trends with composition are unchecked. In crystalline ZnO, r²SCAN makes H on an O site a shallow donor, as is observed. Five of hydrogen's harmonic wavenumbers in crystalline ZnO and In₂O₃ were 5.3% from measured ones in r²SCAN (root mean square, with the stretches' anharmonicity taken out), which just misses our bar of 5%. This defect's two were 8% low and 5% high. HSE06's gap of amorphous InGaZnO₄ is 21% under measured ones, and DD-PBE0's and HISS's are 8 to 9% over."], "members": [{"member": "cell 1, site 120 (InGaZn)", "r²SCAN": 4.74, "HSE06": 4.4, "DD-PBE0": 4.06, "HISS": 4.32, "HSE06, relaxed": 4.36}, {"member": "cell 1, site 121 (In2Ga2)", "r²SCAN": 5.22, "HSE06": 4.93, "DD-PBE0": 4.61, "HISS": 5.1, "HSE06, relaxed": 4.88}, {"member": "cell 1, site 167 (In2Ga)", "note": "Its trapped form is shallow in r²SCAN.", "r²SCAN": 5.35, "HSE06": 4.96, "DD-PBE0": 4.64, "HISS": 5.04, "HSE06, relaxed": 4.93}, {"member": "cell 2, site 107 (InGaZn2)", "r²SCAN": 5.1, "HSE06": 4.79, "DD-PBE0": 4.45, "HISS": 4.83, "HSE06, relaxed": 4.74}, {"member": "cell 2, site 113 (In3)", "note": "Its trapped form is shallow in r²SCAN.", "r²SCAN": 4.45, "HSE06": 4.02, "DD-PBE0": 3.68, "HISS": 3.97, "HSE06, relaxed": 3.98}, {"member": "cell 2, site 73 (In2Zn2)", "r²SCAN": 4.51, "HSE06": 4.16, "DD-PBE0": 3.83, "HISS": 4.2, "HSE06, relaxed": 4.12}, {"member": "cell 3, site 123 (In2Zn2)", "note": "Its trapped form is shallow in r²SCAN.", "r²SCAN": 4.21, "HSE06": 3.87, "DD-PBE0": 3.56, "HISS": 4.04, "HSE06, relaxed": 3.82}, {"member": "cell 3, site 149 (InGaZn2)", "note": "Its defect led to a lower form of the cell.", "r²SCAN": 4.43, "HSE06": 4.04, "DD-PBE0": 3.69, "HISS": 3.97, "HSE06, relaxed": 4.03}, {"member": "cell 3, site 76 (In3)", "note": "Its defect led to a lower form of the cell. Its trapped form is shallow in r²SCAN.", "r²SCAN": 4.38, "HSE06": 3.73, "DD-PBE0": 3.36, "HISS": 3.39, "HSE06, relaxed": 3.68}, {"member": "cell 4, site 127 (In3Zn)", "note": "Its trapped form is shallow in r²SCAN.", "r²SCAN": 5.15, "HSE06": 4.82, "DD-PBE0": 4.49, "HISS": 4.9, "HSE06, relaxed": 4.78}, {"member": "cell 4, site 132 (In3Zn)", "note": "Its trapped form is shallow in r²SCAN.", "r²SCAN": 5.31, "HSE06": 4.91, "DD-PBE0": 4.6, "HISS": 5.01, "HSE06, relaxed": 4.85}, {"member": "cell 4, site 80 (In3Zn)", "r²SCAN": 4.17, "HSE06": 3.72, "DD-PBE0": 3.37, "HISS": 3.62, "HSE06, relaxed": 3.68}, {"member": "cell 5, site 151 (In2Zn)", "r²SCAN": 4.43, "HSE06": 3.98, "DD-PBE0": 3.64, "HISS": 3.94, "HSE06, relaxed": 3.95}, {"member": "cell 5, site 72 (In3)", "note": "Its trapped form is shallow in r²SCAN.", "r²SCAN": 4.56, "HSE06": 4.11, "DD-PBE0": 3.77, "HISS": 4.07, "HSE06, relaxed": 4.07}, {"member": "cell 5, site 96 (In2Ga)", "r²SCAN": 5.67, "HSE06": 5.53, "DD-PBE0": 5.22, "HISS": 5.83, "HSE06, relaxed": 5.49}, {"member": "cell 6, site 136 (InGaZn)", "note": "Its trapped form is shallow in r²SCAN.", "r²SCAN": 4.93, "HSE06": 4.6, "DD-PBE0": 4.26, "HISS": 4.64, "HSE06, relaxed": 4.54}, {"member": "cell 6, site 152 (InGaZn2)", "r²SCAN": 4.77, "HSE06": 4.46, "DD-PBE0": 4.12, "HISS": 4.47, "HSE06, relaxed": 4.42}, {"member": "cell 6, site 86 (InGaZn)", "note": "Its trapped form is shallow in r²SCAN.", "r²SCAN": 4.97, "HSE06": 4.8, "DD-PBE0": 4.48, "HISS": 4.95, "HSE06, relaxed": 4.71}], "agreement": {"margin": 0.05, "all methods": {"on_each_member's_sign": {"agree": 18, "disagree": 0}, "on_each_pair's_order": {"agree": 131, "disagree": 8, "too_close_to_tell": 14}}, "HSE06 against r²SCAN": {"on_each_member's_sign": {"agree": 18, "disagree": 0}, "on_each_pair's_order": {"agree": 136, "disagree": 1, "too_close_to_tell": 16}, "mean_difference": -0.362, "mean_absolute_difference_as_percent_of_the_mean_size": 7.6, "mean_absolute_difference_in_changes_between_members_as_percent_of_their_mean_size": 23.8}, "DD-PBE0 against r²SCAN": {"on_each_member's_sign": {"agree": 18, "disagree": 0}, "on_each_pair's_order": {"agree": 136, "disagree": 1, "too_close_to_tell": 16}, "mean_difference": -0.696, "mean_absolute_difference_as_percent_of_the_mean_size": 14.5, "mean_absolute_difference_in_changes_between_members_as_percent_of_their_mean_size": 26.1}, "HISS against r²SCAN": {"on_each_member's_sign": {"agree": 18, "disagree": 0}, "on_each_pair's_order": {"agree": 132, "disagree": 8, "too_close_to_tell": 13}, "mean_difference": -0.337, "mean_absolute_difference_as_percent_of_the_mean_size": 7.4, "mean_absolute_difference_in_changes_between_members_as_percent_of_their_mean_size": 51.3}, "HSE06, relaxed against r²SCAN": {"on_each_member's_sign": {"agree": 18, "disagree": 0}, "on_each_pair's_order": {"agree": 136, "disagree": 1, "too_close_to_tell": 16}, "mean_difference": -0.407, "mean_absolute_difference_as_percent_of_the_mean_size": 8.5, "mean_absolute_difference_in_changes_between_members_as_percent_of_their_mean_size": 22.5}}}, {"quantity": "the energy of filling the same site's vacancy from H₂, from charge 0 to +1, for each H and with electrons at the conduction edge, in eV"}, {"quantity": "the energy of filling the same site's vacancy from H₂, from charge +2 to +1, for each H and with electrons at the conduction edge, in eV"}, {"quantity": "the barrier of the lowest hop found at charge +1 (from H on metal to a hydroxyl), in eV"}, {"quantity": "the barrier of the lowest hop found at charge +1 (H moves among the metals), in eV"}]}